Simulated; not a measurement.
{"formula": "SrCu2Sb2", "space_group": "P4/nmm", "property": "plasma frequency and Fermi velocity", "method": {"name": "r²SCAN", "program": "The DFT code and BoltzTraP2 26.3.1", "known_error": "In our tests on 28 metals, its plasma frequencies missed the measured ones by 13% in the median and were mostly too high, most of all in the magnets Fe and FeSn, at 1.7 and 2.6 times the measured."}, "notes": ["BoltzTraP2 interpolated the bands from 594 irreducible k-points. The sums over the Fermi surface are at 300 K, without spin–orbit coupling. The plasma frequency is Drude's, unscreened. All electrons are taken to have one mean free path λ, which isn't calculated. Correlations that make electrons heavier are left out."], "caution": "The crystal's structure or ground state is in some doubt; see the notes after the results.", "structure": {"origin_choice": 2, "cell": {"a": 4.557, "c": 10.798}, "sites": [["Sr", "2c", 0.25, 0.25, 0.2372], ["Cu", "2a", 0.75, 0.25, 0], ["Cu", "2c", 0.25, 0.25, 0.6328], ["Sb", "2b", 0.75, 0.25, 0.5], ["Sb", "2c", 0.25, 0.25, 0.8708]], "relaxed_in": "r²SCAN", "starting_structure": "a calculated one from the Materials Project"}, "values": {"plasma_frequency_eV": 4.71, "rms_fermi_velocity_1e5_m_per_s": 8.03, "resistivity_times_mean_free_path_1e-16_ohm_m2": 19.4, "lowest_plasma_frequency_eV": 2.41, "highest_plasma_frequency_eV": 5.51, "resistivity_times_mean_free_path_along_best_axis_1e-16_ohm_m2": 14.7, "resistivity_times_mean_free_path_along_worst_axis_1e-16_ohm_m2": 54.3}, "ground_state": {"method": "r²SCAN", "program": "dft", "energy_above_hull_meV_per_atom": 0, "magnetic_order": "none"}, "notes_on_the_results": {"notes": ["The plasma frequency is 5.51 eV in the ab plane and 2.41 along c, with a root mean square of 4.71.", "The resistivity times λ is 14.7 × 10⁻¹⁶ Ω m² in the ab plane and 54.3 along c, with a harmonic mean of 19.4.", "The remaining notes are on the crystal's structure and ground state.", "Learned potentials relaxed some other structures of this formula and put them higher, and DFT didn't calculate them, so one may still be lower."]}, "run_times": {"this_property": ["r²SCAN single point with band energies (10 atoms, 196 k-points, bands at 40 k-points): 26 s on 4 vCPUs (Intel Xeon).", "r²SCAN single point with band energies, 6 runs (10 atoms, 196 k-points): from 10 s (bands at 105 k-points) to 70 s (bands at 594 k-points) on 16 vCPUs, summing to 2.8 min.", "BoltzTraP2, band interpolation and Boltzmann transport, 4 runs (10 atoms, 6 bands): from 7 s (40 irreducible k-points) to 10 s (594 irreducible k-points) on 4 vCPUs (Intel Xeon), summing to 34 s.", "Together these used 48 vCPU-minutes."]}}